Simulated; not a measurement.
{"formula": "NaInTe2", "space_group": "I4/mcm", "property": "relaxed structure and ground state", "method": {"name": "r²SCAN+D3", "program": "dft", "in_general": "The crystal is relaxed with density functional theory in a plane-wave PAW code, using r²SCAN+D3, with spin. That is r²SCAN, a meta-GGA functional, with the D3(BJ) correction for dispersion forces. DFT starts from a learned potential's guess (PET-MAD or PET-OMat) where that lies near the starting structure, and from the starting structure too where the guess goes far. A few collinear magnetic orders are tried wherever a moment survives, and the relaxation keeps the starting symmetry unless such an order lowers it. All this is at 0 K, for perfectly ordered crystals, without zero-point energy, spin–orbit coupling or a Hubbard U. D3 adds an attraction between pairs of atoms, whose strength goes by their elements and their numbers of neighbours. It is used with Becke–Johnson damping and without its three-body term. D4 has one, but its pair terms differ too, since they depend on charges and have other fitted numbers. In the binding between layers, chains or molecules, that difference outweighed the triples in about half of 38 crystals that we compared. For some elements the pairs' strength can change abruptly with the number of neighbours, which put steps of up to 75 meV per atom in the energies of their measured crystals as we scaled the cells. Such steps turned up with Cr, Mn, Fe, Co, Ni, Ge, Mo, Tc, Ru, Pd, In, Sn, W, Re, Tl and Pb, though seldom with some of them.", "caveats": ["Spin–orbit coupling, which is left out, may narrow this gap. In our tests on 257 tellurides, pooled over methods from PBE and r²SCAN to hybrids and G₀W₀, it took 0.2 eV off the gap in the median, and up to 0.6."]}, "notes": ["The dispersion term of r²SCAN+D3 can change abruptly with an atom's number of neighbours. As we scaled measured crystals' cells, this put steps of up to 5 meV per atom in the energies of some with In. We didn't check this crystal or its elements' references for such a step. One could make its cell and energy wrong."], "values": {"volume_Å3_per_atom": 30.7, "density_g_per_cm3": 5.31, "formation_energy_eV_per_atom": -0.745, "band_gap_eV": 0.97, "least_direct_gap_eV": 1.13, "magnetic_order": "none"}, "structure": {"cell": {"a": 8.265, "c": 7.192}, "sites": [["Na", "4a", 0, 0, 0.25], ["In", "4b", 0, 0.5, 0.25], ["Te", "8h", 0.1856, 0.6856, 0]], "relaxed_in": "r²SCAN+D3", "starting_structure": "a measured one from the Crystallography Open Database", "before_relaxation": {"space_group": "I4/mcm", "cell": {"a": 8.33, "c": 7.27}, "sites": [["Na", "4a", 0, 0, 0.25], ["In", "4b", 0, 0.5, 0.25], ["Te", "8h", 0.18, 0.68, 0]]}}, "measured": ["Measured at an unlisted temperature: a = 8.330 Å and c = 7.270 Å (Zeitschrift für Naturforschung B 27, 1308, 1972; COD 7222839). The relaxed volume is 2.6% smaller. In the measured cell, the relaxed fractional coordinates put every atom within 0.07 Å of its measured place."], "notes_on_the_results": {"notes": ["Relaxed NaInTe₂: space group I4/mcm, 8 atoms in the primitive cell, 30.70 Å³ per atom, 5.31 g/cm³", "Neighbours: Na has 8 Te at 3.51 Å. In has 4 Te at 2.82 Å [InTe₄ tetrahedron, angles 101 to 114°]. Te has 2 In at 2.82 Å (79° apart) and 4 Na at 3.51 Å. The shortest Na–Na distance is 3.60 Å and In–In 3.60 Å.", "Formation energy: −0.745 eV per atom, from bcc Na (space group Im-3m), fcc In (space group Fm-3m, not its usual form) and trigonal Te (space group P3_121).", "Magnetism: no moments survive from a start with parallel spins.", "Band gap (r²SCAN+D3): 0.97 eV, indirect, from a point near k = (0.19, 0.19, 0) to the zone-boundary point k = (1, 0, 0). The least direct gap is 1.13 eV, at the zone-boundary point k = (1, 0, 0). Spin–orbit coupling, which is left out, may narrow this gap. In our tests on 257 tellurides, pooled over methods from PBE and r²SCAN to hybrids and G₀W₀, it took 0.2 eV off the gap in the median, and up to 0.6. Here k is in the reciprocal axes of the conventional cell."]}, "run_times": {"this_calculation": ["r²SCAN+D3 single point (8 atoms, 32 k-points, spin-polarised): 9 s on 4 vCPUs (AMD EPYC).", "r²SCAN+D3 relaxation, 2 runs (8 atoms): 8 s (32 k-points, 6 steps) and 10 s (192 k-points, 4 steps) on 4 vCPUs (AMD EPYC).", "r²SCAN+D3 single point with band energies, 2 runs (8 atoms, 5×5×5 k-mesh): 5 s (bands at 16 k-points) and 9 s (bands at 59 k-points) on 4 vCPUs (AMD EPYC).", "s-dftd3, D3 dispersion energies at several volumes (8 atoms): 1 s on 4 vCPUs (Intel Xeon).", "Together these used 2.8 vCPU-minutes."]}}